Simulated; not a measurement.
{"formula": "Y2Co2In2C", "space_group": "C2/m", "property": "altermagnetism and spin splitting", "method": {"name": "r²SCAN", "program": "dft", "known_error": "Its classing of a given order agreed with a second analysis for all 137 antiferromagnets in our tests, so it is as sure as the calculated order and structure."}, "notes": ["In the calculated order, spins are opposed in half of the Co–Co pairs at 3.14 Å and in all at 3.53 Å. The real crystal's pattern can be another.", "The remaining notes are on the crystal's structure and ground state.", "r²SCAN puts the magnetic metals Cr, Fe and Co too low in energy beside many of their compounds, so one that has been made can seem unstable, most of all where that element is among its competing phases.", "r²SCAN can give a metal moments that are too large, or that the real one lacks, and can choose the wrong order."], "caution": "The crystal's structure or ground state is in some doubt; see the notes after the results.", "structure": {"cell": {"a": 11.47, "b": 3.984, "c": 7.389, "beta": 128.19}, "sites": [["Y", "4i", 0.4542, 0, 0.7369], ["Co", "4i", 0.1769, 0, 0.0679], ["In", "4i", 0.1609, 0, 0.6977], ["C", "2a", 0, 0, 0]], "relaxed_in": "r²SCAN", "starting_structure": "a calculated one from the Alexandria database"}, "values": {"is_altermagnet": false, "largest_spin_moment_within_a_sphere_μB": 1.08}, "ground_state": {"method": "r²SCAN", "program": "dft", "energy_above_hull_meV_per_atom": 114, "magnetic_order": "antiferromagnetic"}, "notes_on_the_results": {"notes": ["It isn't an altermagnet, since a translation takes one spin's atoms to the other's, which makes the two spins' bands the same at every k-point. None of the orders that were searched is one.", "The remaining notes are on the crystal's structure and ground state.", "In its magnetic order, a distortion strains the crystal by up to 0.5% and shifts atoms by up to 0.03 Å, which is averaged out in the structure that is given."]}}